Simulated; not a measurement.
{"material": "amorphous Y₀.₇Ga₀.₃O₁.₅ on Ge", "family": "amorphous insulators on silicon, germanium and other cubic channels", "design": {"channel": "Ge", "host": "Y", "guest": "Ga", "share": 0.3, "nitrogen": 0}, "what": "one cell of amorphous Y₀.₇Ga₀.₃O₁.₅", "formula": "Ga12Y28O60", "method": "Quenched from the melt with the learned potential PET-MAD, which also gave the vibrations, and relaxed with its cell in r²SCAN (our DFT code). The gap with vibrations is from one snapshot, so its difference from the gap at rest is noisy. A gap is at Γ. It passes over one filled level for every 20 anions, and up to as many empty ones that are spread over fewer than ten atoms. The optical permittivity is from r²SCAN in VASP.", "check_against_measurements": {"summary": "This method failed its check, against internal photoemission from one group on 12 channels and photoemission from seven groups on silicon. Between channels, a change in the insulator's conduction edge over the channel's valence edge was 0.68 eV off (root mean square), where 0.5 was allowed and predicting no change gives 0.70. A change of insulator was 0.69 eV off for electrons, against 0.64, and 0.87 for holes, against 0.92. Without silica, both were about twice as far off as predicting no change. Against internal photoemission, the conduction edges of insulators other than silica lay 0.5 eV too low on silicon, on average, and 0.5 eV too high on germanium. Barriers for holes were 0.7 eV too high on average, and Al₂O₃'s and HfO₂'s on silicon 0.9 to 2.3 eV too high. Nine of the alloy channels weren't compared, SiGe among them. The channel's gap, which the barrier for electrons subtracts, is unchecked, as are the density, the permittivity and the bonds.", "properties": {}}, "caveats": ["By our own rule, a cell is partly crystallised if its cations' strongest Bragg peak is over half a perfect crystal's. Glassy ones have 0.15 to 0.4 of it, and some lie between.", "The hybrid's gaps of these glasses can miss those of real films by about 2 eV either way. Silica's is 9.9 eV against a measured 8.9 (Afanas'ev and Stesmans, 2000)."], "quench_ps": 13.8, "partly_crystallised": false, "density_g_cm3": 4.832, "optical_permittivity_zz": 3.584, "gap_ev": {"r2scan": 3.722, "hse06": 4.745, "dielectric_dependent_pbe0": 5.748, "dielectric_dependent_pbe0_with_vibrations": 5.387}, "cations": {"Ga": {"anions_around": 4.167, "median_bond_angstrom": 1.861}, "Y": {"anions_around": 6.393, "median_bond_angstrom": 2.295}}, "largest_force_left_ev_angstrom": 0.05, "structure_from_learned_potential": {"lattice_angstrom": [[11.378, 0.0, 0.0], [0.0, 11.378, 0.0], [0.0, 0.0, 11.378]], "sites_fractional": [["Ga", 0.1773, 0.0054, 0.012], ["O", 0.4519, 0.6621, 0.1969], ["O", 0.3975, 0.1926, 0.9338], ["Y", 0.493, 0.5365, 0.0378], ["Ga", 0.2524, 0.7256, 0.8963], ["Y", 0.9351, 0.4571, 0.4945], ["Y", 0.727, 0.9564, 0.0852], ["Y", 0.6251, 0.7581, 0.5347], ["O", 0.6424, 0.2318, 0.4079], ["O", 0.6846, 0.5574, 0.8859], ["O", 0.1534, 0.8844, 0.8976], ["Y", 0.9397, 0.1883, 0.921], ["O", 0.8678, 0.3895, 0.9684], ["Y", 0.7065, 0.2522, 0.5892], ["O", 0.6148, 0.8709, 0.2265], ["Y", 0.2468, 0.2919, 0.8851], ["Y", 0.5366, 0.0388, 0.3356], ["O", 0.1226, 0.052, 0.5228], ["Ga", 0.6065, 0.7136, 0.2292], ["Y", 0.1359, 0.9701, 0.7207], ["O", 0.6932, 0.3558, 0.7503], ["O", 0.9004, 0.6367, 0.0047], ["Y", 0.8825, 0.4921, 0.1453], ["O", 0.4976, 0.2522, 0.6536], ["Y", 0.734, 0.5466, 0.6905], ["Ga", 0.743, 0.6703, 0.9847], ["O", 0.2373, 0.1459, 0.7141], ["O", 0.9366, 0.5271, 0.6979], ["Y", 0.5691, 0.1884, 0.8399], ["Ga", 0.5925, 0.9926, 0.6384], ["Ga", 0.3186, 0.7416, 0.6246], ["O", 0.0684, 0.3352, 0.8048], ["Y", 0.8273, 0.9501, 0.7726], ["O", 0.7727, 0.3514, 0.2304], ["Ga", 0.993, 0.9715, 0.4706], ["Ga", 0.1995, 0.5316, 0.1103], ["O", 0.5643, 0.0267, 0.982], ["Y", 0.0933, 0.6549, 0.3437], ["O", 0.6766, 0.8113, 0.9598], ["O", 0.6383, 0.8563, 0.7183], ["Y", 0.1646, 0.4981, 0.6618], ["O", 0.7008, 0.096, 0.7079], ["O", 0.3338, 0.9642, 0.0264], ["O", 0.978, 0.0932, 0.7587], ["O", 0.4431, 0.4302, 0.4202], ["Y", 0.9903, 0.8125, 0.9919], ["Y", 0.059, 0.2155, 0.6227], ["O", 0.5289, 0.4164, 0.1957], ["O", 0.8896, 0.2441, 0.5125], ["O", 0.4184, 0.7937, 0.5066], ["O", 0.0628, 0.4603, 0.0697], ["O", 0.2379, 0.516, 0.2722], ["Y", 0.5049, 0.8635, 0.8693], ["O", 0.7345, 0.2087, 0.9552], ["O", 0.688, 0.6085, 0.1298], ["Y", 0.3646, 0.3562, 0.2496], ["Ga", 0.3813, 0.1355, 0.6365], ["O", 0.6291, 0.957, 0.488], ["O", 0.1487, 0.6247, 0.8191], ["O", 0.8782, 0.8428, 0.1526], ["O", 0.3931, 0.072, 0.4895], ["O", 0.1813, 0.6899, 0.061], ["O", 0.7979, 0.6888, 0.5752], ["O", 0.6012, 0.6397, 0.3758], ["O", 0.1783, 0.8254, 0.6004], ["O", 0.9454, 0.5316, 0.3169], ["Y", 0.9987, 0.5072, 0.8835], ["O", 0.7391, 0.4374, 0.5227], ["Ga", 0.9864, 0.9183, 0.2393], ["Ga", 0.4288, 0.0897, 0.0531], ["O", 0.3129, 0.4108, 0.7506], ["Y", 0.449, 0.444, 0.6245], ["O", 0.5605, 0.5972, 0.6324], ["Y", 0.391, 0.6252, 0.3859], ["O", 0.9376, 0.0426, 0.3327], ["O", 0.3203, 0.4341, 0.0561], ["O", 0.1036, 0.3713, 0.5359], ["Y", 0.8161, 0.1918, 0.3334], ["O", 0.8828, 0.9954, 0.9586], ["O", 0.9286, 0.7928, 0.811], ["Y", 0.2737, 0.9247, 0.4324], ["O", 0.1265, 0.1524, 0.9834], ["O", 0.4038, 0.7136, 0.973], ["O", 0.4531, 0.1805, 0.1868], ["O", 0.3458, 0.7922, 0.7722], ["Y", 0.6336, 0.4407, 0.3614], ["O", 0.5672, 0.3661, 0.9656], ["O", 0.112, 0.9239, 0.1365], ["Ga", 0.7185, 0.3862, 0.9071], ["O", 0.0668, 0.6069, 0.5179], ["O", 0.2575, 0.7521, 0.3279], ["Y", 0.6305, 0.2606, 0.1219], ["O", 0.0383, 0.8425, 0.3758], ["O", 0.3763, 0.9528, 0.2759], ["O", 0.3126, 0.5862, 0.573], ["Y", 0.3279, 0.8086, 0.1551], ["O", 0.6989, 0.1011, 0.2111], ["O", 0.4666, 0.028, 0.7357], ["Y", 0.9728, 0.7267, 0.636], ["O", 0.9307, 0.9171, 0.6055]]}, "structure_after_r2scan": {"lattice_angstrom": [[11.321, 0.107, 0.185], [0.107, 11.331, -0.042], [0.185, -0.042, 11.486]], "sites_fractional": [["Ga", 0.1831, 0.0048, 0.018], ["O", 0.4517, 0.6665, 0.1994], ["O", 0.3954, 0.1942, 0.9334], ["Y", 0.4973, 0.5387, 0.04], ["Ga", 0.2599, 0.7205, 0.9018], ["Y", 0.9335, 0.4583, 0.4925], ["Y", 0.73, 0.9557, 0.0862], ["Y", 0.6228, 0.7545, 0.5335], ["O", 0.6437, 0.2325, 0.4096], ["O", 0.6798, 0.5587, 0.8874], ["O", 0.1675, 0.882, 0.9067], ["Y", 0.9399, 0.1882, 0.9201], ["O", 0.8639, 0.3949, 0.9752], ["Y", 0.7081, 0.2491, 0.5881], ["O", 0.615, 0.873, 0.2256], ["Y", 0.2407, 0.276, 0.8668], ["Y", 0.5354, 0.0391, 0.3381], ["O", 0.1132, 0.0434, 0.5262], ["Ga", 0.6055, 0.7152, 0.231], ["Y", 0.1246, 0.9558, 0.7334], ["O", 0.7018, 0.3539, 0.7508], ["O", 0.9016, 0.6444, 0.9912], ["Y", 0.8793, 0.4998, 0.1456], ["O", 0.4983, 0.2504, 0.6569], ["Y", 0.7299, 0.5445, 0.6916], ["Ga", 0.7424, 0.6729, 0.9796], ["O", 0.2334, 0.1393, 0.7158], ["O", 0.9391, 0.5389, 0.7027], ["Y", 0.5709, 0.1903, 0.8409], ["Ga", 0.5977, 0.9891, 0.6391], ["Ga", 0.3196, 0.7405, 0.6288], ["O", 0.0569, 0.3255, 0.808], ["Y", 0.8239, 0.9522, 0.7777], ["O", 0.7755, 0.3534, 0.2286], ["Ga", 0.9803, 0.9748, 0.4708], ["Ga", 0.2005, 0.5323, 0.1098], ["O", 0.5705, 0.0318, 0.9808], ["Y", 0.0905, 0.6541, 0.3368], ["O", 0.6881, 0.8188, 0.9478], ["O", 0.64, 0.8509, 0.7159], ["Y", 0.158, 0.5036, 0.6584], ["O", 0.7005, 0.0942, 0.7073], ["O", 0.3411, 0.9674, 0.0332], ["O", 0.9716, 0.0902, 0.7574], ["O", 0.4414, 0.4314, 0.4184], ["Y", 0.9965, 0.8157, 0.9885], ["Y", 0.0562, 0.2096, 0.6225], ["O", 0.5357, 0.4198, 0.1971], ["O", 0.8909, 0.2397, 0.5087], ["O", 0.4169, 0.7919, 0.5072], ["O", 0.0621, 0.4659, 0.0713], ["O", 0.236, 0.5183, 0.2724], ["Y", 0.5054, 0.8654, 0.8695], ["O", 0.7391, 0.208, 0.9503], ["O", 0.6913, 0.6145, 0.1263], ["Y", 0.3668, 0.361, 0.2471], ["Ga", 0.383, 0.1318, 0.6407], ["O", 0.6242, 0.9538, 0.4871], ["O", 0.1589, 0.6142, 0.8334], ["O", 0.882, 0.8398, 0.1519], ["O", 0.3896, 0.0729, 0.4932], ["O", 0.1838, 0.6918, 0.0688], ["O", 0.7949, 0.6767, 0.5672], ["O", 0.6002, 0.6389, 0.3742], ["O", 0.1761, 0.8218, 0.6048], ["O", 0.9415, 0.531, 0.3164], ["Y", 0.0009, 0.5043, 0.8851], ["O", 0.737, 0.4342, 0.5243], ["Ga", 0.9855, 0.9142, 0.2414], ["Ga", 0.4319, 0.0957, 0.053], ["O", 0.3009, 0.4009, 0.7363], ["Y", 0.4443, 0.4412, 0.6185], ["O", 0.5564, 0.594, 0.6335], ["Y", 0.387, 0.628, 0.3866], ["O", 0.9426, 0.046, 0.3295], ["O", 0.3294, 0.4397, 0.0633], ["O", 0.098, 0.3705, 0.5419], ["Y", 0.8187, 0.1943, 0.33], ["O", 0.8881, 0.9928, 0.9621], ["O", 0.9686, 0.8215, 0.7932], ["Y", 0.2716, 0.9261, 0.4406], ["O", 0.1252, 0.147, 0.9791], ["O", 0.4103, 0.7157, 0.9748], ["O", 0.4567, 0.1842, 0.1859], ["O", 0.3507, 0.7877, 0.7741], ["Y", 0.634, 0.4386, 0.3633], ["O", 0.5687, 0.3643, 0.9666], ["O", 0.1162, 0.923, 0.1415], ["Ga", 0.7208, 0.3859, 0.9063], ["O", 0.065, 0.6063, 0.5104], ["O", 0.2528, 0.7566, 0.3328], ["Y", 0.6364, 0.2616, 0.1207], ["O", 0.0219, 0.8366, 0.3804], ["O", 0.3747, 0.9556, 0.2821], ["O", 0.3105, 0.5865, 0.5734], ["Y", 0.3251, 0.8134, 0.1606], ["O", 0.7042, 0.1028, 0.2104], ["O", 0.4684, 0.0263, 0.7381], ["Y", 0.9643, 0.7344, 0.6183], ["O", 0.8961, 0.9201, 0.5932]]}, "run_times": ["r²SCAN and HSE06 on the channel's crystal in our DFT code (8 atoms): 44 s on 16 vCPUs (Intel Xeon).", "melt, quench and vibrations of the glass with PET-MAD, 6 runs (100 atoms): 1,458 to 2,044 s each on 4 vCPUs (AMD EPYC).", "r²SCAN relaxation of the glass in our DFT code, 6 runs (100 atoms): 153 to 437 s each on 16 vCPUs (AMD EPYC, Intel Xeon).", "levels of the glass in our DFT code, once with HSE06 and twice with dielectric-dependent PBE0, 6 runs (100 atoms): 248 to 917 s each on 16 vCPUs (AMD EPYC, Intel Xeon).", "melt and quench of the insulator on the channel with PET-MAD, 10 runs (229 atoms): 571 to 1,191 s each on 16 vCPUs (AMD EPYC, Intel Xeon).", "r²SCAN relaxation of the stack in our DFT code, 10 runs (229 atoms): 255 to 550 s each on 16 vCPUs (AMD EPYC, Intel Xeon)."]}